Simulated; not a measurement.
{"formula": "C12H12NaO12Yb", "space_group": "C222_1", "property": "refractive index and optical absorption", "method": {"name": "r²SCAN+rVV10 by independent particles, moved to HSE06's gap, without excitons, local fields, phonons or spin–orbit coupling", "program": "dft", "known_error": "We have no test on compounds of ytterbium, and in our tests on 54 other crystals with direct gaps over 1.2 eV, it missed the refractive index measured below the gap by 3% on average."}, "notes": ["Spin–orbit coupling, which is left out, splits a partly filled f shell, and may change the gap and this spectrum markedly.", "The onsets share the error of HSE06's gap. We have no test on such magnets, and in our tests on 44 magnetic insulators of 3d metals HSE06 missed the measured gap by 0.7 eV on average.", "Coordinates of k are in the reciprocal axes of the conventional cell.", "The remaining notes are on the crystal's structure and ground state.", "r²SCAN binds trivalent Yb too weakly, by about 0.6 eV for each Yb atom beyond its usual error, and divalent YbCl₂ by 0.4, in our tests against measurement. It also puts Yb's filled 4f levels too high, which narrows the gap of a compound of divalent Yb or closes it.", "Beside the open 4f shell of trivalent Ce, Eu or Yb, the gap in r²SCAN+rVV10 usually opens at the 4f levels, and was 4 to 8 times too narrow in our tests on five oxides.", "r²SCAN+rVV10 can choose the wrong magnetic order, or give one to a crystal that really has none."], "caution": "Some of these results are doubtful; see the notes after them.", "values": {"refractive_index_at_long_wavelengths": 1.6, "electronic_permittivity": 2.56, "refractive_index_at_589_nm": 1.62, "refractive_index_at_589_nm_by_polarisation": {"along a": 1.63, "along b": 1.69, "along c": 1.52}, "birefringence_at_long_wavelengths": 0.158, "birefringence_at_589_nm": 0.172, "abbe_number": 48, "onset_of_direct_absorption_at_1_per_μm_eV": 3.88, "onset_above_band_gap_eV": 0.32, "onset_of_direct_absorption_at_10_per_μm_eV": 6.72, "direct_absorption_at_589_nm_per_μm": 0, "efficiency_of_an_ideal_solar_cell_0.5_μm_thick_by_direct_absorption_percent": 0.1}, "structure": {"cell": {"a": 6.755, "b": 30.194, "c": 7.349}, "sites": [["Na", "4b", 0, 0.1427, 0.25], ["Yb", "4b", 0, 0.6958, 0.25], ["H", "8c", 0.1218, 0.1038, 0.5969], ["H", "8c", 0.1071, 0.0984, 0.9133], ["H", "8c", 0.1089, 0.3498, 0.3881], ["H", "8c", 0.1834, 0.0523, 0.2367], ["H", "8c", 0.1836, 0.03, 0.7672], ["H", "8c", 0.2238, 0.292, 0.2306], ["C", "4b", 0, 0.4156, 0.25], ["C", "4b", 0, 0.465, 0.25], ["C", "4b", 0, 0.557, 0.25], ["C", "4b", 0, 0.6059, 0.25], ["C", "8c", 0.0913, 0.2868, 0.3133], ["C", "8c", 0.1102, 0.2432, 0.4138], ["C", "8c", 0.1792, 0.466, 0.7423], ["C", "8c", 0.1786, 0.4882, 0.2593], ["O", "8c", 0.0121, 0.1007, 0.5131], ["O", "8c", 0.046, 0.2418, 0.573], ["O", "8c", 0.0743, 0.3206, 0.4465], ["O", "8c", 0.1595, 0.3952, 0.2864], ["O", "8c", 0.1619, 0.3727, 0.7501], ["O", "8c", 0.1861, 0.2106, 0.3312]], "relaxed_in": "r²SCAN+rVV10", "starting_structure": "a measured one from the Crystallography Open Database"}, "ground_state": {"method": "r²SCAN+rVV10", "program": "dft", "energy_above_hull_meV_per_atom": 131, "magnetic_order": "ferromagnetic", "kind_of_order_is_decided_in_this_method": false}, "notes_on_the_results": {"notes": ["The shift to HSE06's gap, of 2.96 eV, is probably set by d or f levels. It would then be false for the other transitions, and this spectrum far from the real one.", "Every transition is moved up by 2.96 eV, which makes the least direct gap 3.56 eV, as in HSE06. That is also its band gap.", "The transition across r²SCAN+rVV10's least direct gap, at the zone-boundary point k = (0, 1, 0), is forbidden or nearly so: its Kane energy 2|p|²/m is under 0.01 eV. No transition at that point up to 3.0 eV higher has a mean Kane energy of 1 eV.", "Direct absorption that is under 1 per μm, but can still matter in a thick piece, begins at the least direct gap of 3.56 eV.", "Some polarisation reaches 1 per μm at 3.86 eV, and at 4.07 eV all of them do, a spread of 0.21 eV. By axis, it is first reached at 3.92 eV along a, 3.86 eV along b and 4.07 eV along c. In between, the strongest absorption falls back to 1.4 per μm, at 4.02 eV.", "Up to 11 eV, the mean ε₂, smoothed by 0.1 eV, has 6 peaks, of which the lowest in energy and the most prominent are 0.19 at 4.7 eV, 4.0 at 7.0 eV, 3.1 at 8.5 eV and 1.5 at 10.8 eV.", "The shift exceeds the gap that it corrects, so the strength of the absorption near the edge is uncertain. Where that absorption is strong, the index is uncertain too, even at long wavelengths. In a magnet one shift for all transitions is crude, and those within an ion's own shell, which colour many such crystals, are missing. Local fields would lower the index and the absorption most for light polarised perpendicular to its layers. In our tests on four layered semiconductors, that index less the one within the layers was 0.2 to 0.6 too high, so a large birefringence may be half the real one, and a small one many times too small or of the wrong sign. r²SCAN+rVV10 misplaces the f levels of Yb, so the transitions from or to them are unreliable.", "The remaining notes are on the crystal's structure and ground state.", "The magnetic order is undecided, since the lowest states are too close to rank with confidence."]}, "run_times": {"this_property": ["HSE06 single point with band energies (76 atoms, 15 k-points, bands at 5 k-points, spin-polarised): 30 min on 32 vCPUs (AMD EPYC).", "r²SCAN+rVV10 single point with independent-particle optics, 2 runs (76 atoms, 60 k-points, spin-polarised): 5.6 min (1 k-point for the optics, 101 empty bands) and 45 min (192 empty bands, k·p interpolation between the k-points) on 16 vCPUs (AMD EPYC).", "Together these used 30 vCPU-hours."]}}